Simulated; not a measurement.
{"formula": "NiTa4S8", "space_group": "P6_3/mmc", "property": "magnetic moments under pressure", "method": {"name": "r²SCAN, from cells of slightly less and more volume with the shape and atoms relaxed, at 0 K", "program": "dft", "known_error": "In our tests of r²SCAN on three strongly magnetic metals, the net moment's fall with pressure was within 12% of the measured one in two of them, but three times too small in YFe₂, and in 29 crystals whose d ln m/d ln V was 1 or more, another meta-GGA found no magnetic order in half, and typically differed by a factor of two in the rest."}, "notes": ["The values leave out spin–orbit coupling.", "The remaining notes are on the crystal's structure and ground state.", "Without a U, r²SCAN can turn an insulating sulfide or selenide with moments into a metal, as r²SCAN did GaV₄S₈ in our tests, though most such metals had no gap in HSE06 either.", "r²SCAN can give a metal moments that are too large, or that the real one lacks, and can choose the wrong order."], "caution": "The crystal's structure or ground state is in some doubt; see the notes after the results.", "values": {"log_moment_slope_with_log_volume": 0.83, "hydrostatic_bulk_modulus_GPa": 78.1}, "structure": {"cell": {"a": 6.658, "c": 12.035}, "sites": [["Ni", "2a", 0, 0, 0], ["Ta", "2b", 0, 0, 0.25], ["Ta", "6h", 0.4929, 0.9858, 0.25], ["S", "4f", "1/3", "2/3", 0.117], ["S", "12k", 0.1672, 0.3344, 0.6216]], "relaxed_in": "r²SCAN", "starting_structure": "a guess, made by putting other elements into another crystal's structure, and relaxing or resizing it with learned potentials"}, "ground_state": {"method": "r²SCAN", "program": "dft", "energy_above_hull_meV_per_atom": 0, "magnetic_order": "ferromagnetic"}, "notes_on_the_results": {"notes": ["With 2% less and more volume (steps of 0.02 in ln V), and the shape and atoms relaxed, in the same magnetic order, the pressure changes by +1.65 and −1.47 GPa, which is a bulk modulus of 78.1 GPa. Each 1% of volume changes a by 0.21% and c by 0.58%.", "The integral of the spin density's size, which is 0.18 μB per atom, changes by −1.79% when squeezed and by +1.54% when stretched, so d ln m/d ln V is 0.83. The net moment changes by −0.027 and +0.022 μB per formula unit.", "The remaining notes are on the crystal's structure and ground state.", "Learned potentials relaxed some other structures of this formula and put them higher, and DFT didn't calculate them, so one may still be lower."]}, "run_times": {"this_property": ["r²SCAN relaxation in a fixed cell, 5 runs (26 atoms, 256 k-points, spin-polarised): from 73 s (2 steps) to 2.8 min (4 steps) on 16 vCPUs (Intel Xeon), summing to 9.0 min."]}}